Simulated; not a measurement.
{"formula": "NdAlO3", "space_group": "R-3c", "property": "the electronic and static permittivities, Born charges and optical vibrations at Γ", "method": {"name": "the dielectric response, starting from the crystal as relaxed in r²SCAN+D4", "program": "our DFT code", "run_in": "r²SCAN+D4", "as_run": ["Our DFT code calculated the response to a field by perturbation theory in r²SCAN, and the vibrations at Γ from displacements in r²SCAN+D4, for the relaxed crystal."], "by_quantity": ["birefringence: r²SCAN, of the electrons alone, at long wavelengths; in size", "electronic permittivity: r²SCAN", "refractive index: r²SCAN, of the electrons alone, at long wavelengths"], "in_general": "Perturbation theory gives the electronic permittivity and, except in most magnets, the Born charges. Where it can't take the ground state's functional, another stands in. Harmonic vibrations give the ions' part. Against measurements, r²SCAN's electronic permittivity was typically 5% off (HSE06's 2%), at worst 31% high or 66% low, and the top frequency 3%. Across 120 crystals, r²SCAN's static permittivity was typically 4% off below 20, and 21% above. Our DFT code gives the electrons' response and force constants. A repeat uses VASP. Our own scripts take slopes where runs give only forces or Berry phases, impose symmetry and sum rules, find the modes, and apply Gonze and Lee's formulas.", "caveats": ["Our PAW files hold the 4f electrons of Nd in the core, as those of a trivalent ion, so its 4f moments and levels are left out unless a method treats that shell by name."]}, "notes": ["Our DFT code calculated the response to a field by perturbation theory in r²SCAN, and the vibrations at Γ from displacements in r²SCAN+D4, for the relaxed crystal."], "values": {"electronic_permittivity": "4.24 (in r²SCAN)", "static_permittivity": 22.9, "refractive_index": "2.06 (in r²SCAN)", "birefringence": "0.028 (in r²SCAN)", "lowest_optical_vibration_at_Γ_in_cm⁻¹": 55, "highest_vibration_at_Γ_without_the_longitudinal_shift_in_cm⁻¹": 781, "highest_vibration_at_Γ_with_the_longitudinal_shift_in_cm⁻¹": 781}, "structure": {"cell": {"a": 5.323, "c": 12.885}, "sites": [["Nd", "6a", 0, 0, 0.25], ["Al", "6b", 0, 0, 0], ["O", "18e", 0.4518, 0, 0.25]], "relaxed_in": "r²SCAN+D4", "starting_structure": "a calculated one from the Materials Project"}, "notes_on_the_results": {"notes": ["Electronic permittivity ε∞, with the ions held: 4.28 in the plane of a and b and 4.17 along c, with a mean of 4.24. Well below the gap and above the vibrations, the mean gives a refractive index of 2.060, and the birefringence is 0.028, with the lower index for a field along c.", "Born charges in e, as means over directions: Nd +4.22, Al +2.95, O −2.39.", "Static permittivity, with the ions free and the cell held: 19.6 in the plane of a and b and 29.5 along c, with a mean of 22.9. Of the 18.7 that the ions add to the mean, 7.13 comes from the vibration at 154 cm⁻¹ (kinetic energy 55% O, 33% Nd and 12% Al), 6.96 from that at 203 cm⁻¹ (53% O, 31% Nd and 16% Al) and 3.00 from that at 443 cm⁻¹ (61% Al and 39% O). The polar vibrations' mean frequency, weighted by what each adds and taken over inverse squares, is 195 cm⁻¹.", "Optical vibrations at Γ, without the longitudinal shift, run from 55 to 781 cm⁻¹, and number 27. The lowest one's kinetic energy is 85% O and 15% Nd, and the highest one's 100% O. With the field that a long polar wave brings, the polar vibrations reach 759 cm⁻¹ at most, so the highest frequency is still the 781 of one that isn't polar."]}, "run_times": {"this_calculation": ["Our DFT code, r²SCAN+D4 finite-difference Γ-point phonons with their ground state (10 atoms, 108 k-points): 20 s on 16 vCPUs (AMD EPYC).", "Our DFT code, r²SCAN DFPT permittivity and Born charges with their ground state (10 atoms, 108 k-points, 144-point k-mesh for the field's response in a reduced basis): 92 s on 4 vCPUs (AMD EPYC).", "Together these used 11 vCPU-minutes."]}}